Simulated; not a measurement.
{"formula": "ZrS2Cl2", "space_group": "C2/m", "property": "refractive index and optical absorption", "method": {"name": "r²SCAN+rVV10 by independent particles, moved to HSE06's gap, without excitons, local fields, phonons or spin–orbit coupling", "program": "dft", "known_error": "In our tests on 54 crystals with direct gaps over 1.2 eV, it missed the refractive index measured below the gap by 3% on average, while Abbe numbers were about a quarter too high, and absorption near the edge was often only half the measured."}, "notes": ["Local fields would lower the index and the absorption most for light polarised perpendicular to its layers. In our tests on four layered semiconductors, that index less the one within the layers was 0.2 to 0.6 too high, so a large birefringence may be half the real one, and a small one many times too small or of the wrong sign.", "The onsets share the error of HSE06's gap. In our tests on 150 semiconductors to which it gave 1 to 4 eV, HSE06 missed the measured gap by 0.3 eV on average, and was up to about 1 eV too narrow in ionic ones.", "Coordinates of k are in the reciprocal axes of the conventional cell.", "The remaining notes are on the crystal's structure and ground state.", "The gap in r²SCAN+rVV10 is typically 20 to 30% too narrow, by our tests."], "structure": {"cell": {"a": 6.387, "b": 11.893, "c": 6.611, "beta": 111.53}, "sites": [["Zr", "4g", 0, 0.1439, 0], ["S", "4i", 0.1453, 0, 0.3236], ["S", "4i", 0.3296, 0, 0.125], ["Cl", "8j", 0.2734, 0.2883, 0.242]], "relaxed_in": "r²SCAN+rVV10", "starting_structure": "a calculated one from the Alexandria database"}, "values": {"refractive_index_at_long_wavelengths": 2.25, "electronic_permittivity": 5.06, "refractive_index_at_589_nm": 2.36, "refractive_index_at_589_nm_by_polarisation": {"at 36° from c": 2.3, "at 14° from a": 2.38, "along b": 2.4}, "birefringence_at_long_wavelengths": 0.08, "birefringence_at_589_nm": 0.1, "abbe_number": null, "onset_of_direct_absorption_at_1_per_μm_eV": 3.03, "onset_above_band_gap_eV": 0.71, "onset_of_direct_absorption_at_10_per_μm_eV": 4.15, "direct_absorption_at_589_nm_per_μm": 0, "efficiency_of_an_ideal_solar_cell_0.5_μm_thick_by_direct_absorption_percent": 7.1}, "ground_state": {"method": "r²SCAN+rVV10", "program": "dft", "energy_above_hull_meV_per_atom": 0, "magnetic_order": "none"}, "notes_on_the_results": {"notes": ["Every transition is moved up by 0.68 eV, which makes the least direct gap 2.33 eV, as in HSE06. That is also its band gap.", "The transition across r²SCAN+rVV10's least direct gap, at a point near k = (0.56, 0, −0.6), is forbidden or nearly so: its Kane energy 2|p|²/m is under 0.01 eV. The first transition at that point whose mean Kane energy is 1 eV or more lies 2.71 eV higher.", "Direct absorption that is under 1 per μm, but can still matter in a thick piece, begins at the least direct gap of 2.33 eV.", "Some polarisation reaches 1 per μm at 2.56 eV, and each has done so by 3.23 eV. But they don't all reach it at once until 3.38 eV.", "Up to 9 eV, the mean ε₂, smoothed by 0.1 eV, has peaks of 7.1 at 5.4 eV and 7.2 at 5.8 eV.", "The mean index rises by 0.0944 from 656 to 486 nm, for an Abbe number of 14.4, which doesn't count, since the crystal absorbs at or near those wavelengths.", "Sunlight (AM1.5G) offers 8.5 mA/cm² above the band gap of 2.33 eV, of which a film 500 nm thick on a mirror, with no reflection at its front, absorbs 3.8. With only the radiative loss of a perfect absorber with that gap, a film's efficiency would be 7.1%."]}, "run_times": {"this_property": ["HSE06 single point with band energies (10 atoms, 40 k-points, bands at 5 k-points): 16 s on 16 vCPUs (Intel Xeon).", "r²SCAN+rVV10 single point with independent-particle optics (10 atoms, 80 k-points, 92 bands, k·p interpolation between the k-points): 33 s on 4 vCPUs (Intel Xeon).", "r²SCAN+rVV10 single point with independent-particle optics (10 atoms, 80 k-points, 1 k-point for the optics, 28 empty bands): 46 s on 4 vCPUs (Intel Xeon).", "Together these used 9.5 vCPU-minutes."]}}